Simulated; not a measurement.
{"title": "The binding of W–C pairs in Mo", "host": {"structure": "body-centred cubic", "space_group": "Im-3m (229)", "sites_in_the_supercell": 108, "its_shortest_side_Å": 13.4}, "method": "Plane-wave PAW DFT in VASP 6.6.1, at 0 K and with no zero-point energy, in one periodic supercell of the ideal crystal. The learned potential PET-MAD proposed starts, and r²SCAN relaxed them. PBEsol and RPBE are single points on those structures, scaled to each one's own volume, and might themselves prefer others. All three share r²SCAN's corrections for a denser k-mesh and for elastic images. Relaxations were at a fixed lattice, at 420 eV on a 2×2×2 Γ-centred mesh. The pairs' began shaken, and any symmetry that they nearly ended with was then made exact. The guests' values are from final single points at 500 eV, on a 3×3×3 Γ-centred mesh, with Gaussian smearing of 0.2 eV extrapolated to none. The denser mesh is 5×5×5 Γ-centred, with r²SCAN's density held, so VASP warns of its stress and forces, which aren't used. The potential relaxed 37 placings of the pair, and r²SCAN 5 of those: the nearest few, and the potential's lowest. So a lower form, or a bound one further apart, can have been missed. Sites are compared without the correction for images, with a replaced atom going to the bulk. Alone, W was first relaxed without spin, and then given a starting moment in the final point. No lone moment over 0.15 μB lasted, and the pairs ran without spin. A run with spin began with a few cycles of PBEsol+U, which aren't meant to converge, so that its moments started full. No value has a U.", "definitions": "A binding energy is the total energy of the two lone guests' cells, less that of the pair's cell and the perfect one, so it's positive where they attract. It's corrected for each cell's elastic energy with its periodic images, by point dipoles in an anisotropic continuum, from r²SCAN's stresses and stiffness in all three methods. Each guest is on the site that r²SCAN found lowest for it alone, of those listed as tried, and may shift in a pair. Only the lowest place of each sort is given, and another, such as a second kind of void, can lie within 0.03 eV. The host lacks only the atoms that the guests replace. No further vacancy, antisite or third guest takes part, and nothing precipitates, though any of those may lie far lower. Spins are collinear, with no spin–orbit coupling. A relaxation volume is that by which the free crystal would swell, and a moment is that in the atom's own sphere. A guest's neighbours are the host's atoms up to 0.35 Å beyond its nearest. A lone guest's offset of under 0.1 Å from its site may only be left from a shaken start.", "lab_check": "Pairs of a substitutional and an interstitial guest missed our mark against measurements. For O with Ti, V and Ta in Nb, r²SCAN binds too weakly by 0.19, 0.14 and 0.24 eV (27, 25 and 80%), so its mean error is 37% of their mean binding, where the mark was 30%. The signs and the order are right. Those measurements (Lauf and Altstetter, Acta Metall. 27, 1979) rest on a model of trapping in alloys of a few per cent. No other host, and no interstitial but O, was checked.", "known_errors": "The cell's size is probably the largest error. Going from 108 to 256 atoms moved r²SCAN's binding energy of the closest pair by 0.004 eV (2%) for Al–Al in Cu and 0.005 (10%) for Cu–Cu in Al, but by 0.08 (48%) for Ti–O in Al, whose greatest fell by 0.06 (60%). So one of under about 0.1 eV may be the cell's, even where the methods agree. Relaxing at the coarser settings can leave 0.02 eV, which is 20% of a weak binding of 0.1 eV. In five cases, denser meshes moved r²SCAN's by up to 0.024 eV (at most 14% of a case's largest), and the other two methods', with the shared correction, by up to 0.04 (at most 42%). In two, a higher cutoff with harder datasets moved them by up to 0.008 eV (5%). Those tests moved a lone guest's relaxation volume by up to 1.3 Å³ (20%). A harder search with the same potential, from another seed, found no lower pair in 6 of 6 cases. All these tests were in Al or Cu, but for one of the self-consistent mesh in Mo. Halving the smearing moves a binding energy by 0.005 eV on average (5% of a weak one), and by up to 0.025. No second code has repeated these values.", "host's_volume_per_atom_Å³": {"r²SCAN": 15.7, "PBEsol": 15.36, "RPBE": 16.04}, "lone_guests_in_r²SCAN": {"W": {"site": "in place of Mo", "neighbours_Å": "8 Mo at 2.73", "off_its_site_Å": 0.0, "Bader_charge": -0.18, "moment_μB": 0.0, "relaxation_volume_Å³": 0.3, "principal_elastic_dipoles_eV": [0.5, 0.5, 0.5]}, "C": {"site": "between the sites", "other_sites_tried_eV_above_it": {"off-centre in a vacancy of Mo": 1.43}, "neighbours_Å": "2 Mo at 1.95, 4 Mo at 2.18", "Bader_charge": -1.49, "relaxation_volume_Å³": 8.7, "principal_elastic_dipoles_eV": [8.5, 8.5, 27.2]}}, "pairs": [{"distance_Å": 1.96, "binding_energy_eV": {"r²SCAN": -0.067, "PBEsol": -0.096, "RPBE": -0.079}, "of_which_the_corrections_eV": {"for_images": 0.003, "to_the_densest_mesh": -0.002}, "r²SCAN": {"shared_neighbours": 4, "change_in_relaxation_volume_Å³": 0.3, "host's_largest_move_Å": 0.37, "W": {"neighbours_Å": "4 Mo at 2.61, 1 Mo at 2.90, 4 Mo at 2.92", "off_its_site_Å": 0.37, "Bader_charge": 0.15}, "C": {"neighbours_Å": "1 Mo at 1.94, 4 Mo at 2.18", "Bader_charge": -1.52}}}, {"distance_Å": 2.18, "binding_energy_eV": {"r²SCAN": -0.056, "PBEsol": -0.047, "RPBE": -0.051}, "of_which_the_corrections_eV": {"for_images": 0.001, "to_the_densest_mesh": -0.004}, "r²SCAN": {"shared_neighbours": 4, "change_in_relaxation_volume_Å³": -0.1, "host's_largest_move_Å": 0.37, "W": {"neighbours_Å": "4 Mo at 2.75, 2 Mo at 2.78, 2 Mo at 2.92, 2 Mo at 3.08", "off_its_site_Å": 0.06, "Bader_charge": 0.12}, "C": {"neighbours_Å": "2 Mo at 1.95, 3 Mo at 2.18", "Bader_charge": -1.51}}}, {"distance_Å": 3.54, "binding_energy_eV": {"r²SCAN": -0.006, "PBEsol": -0.004, "RPBE": -0.005}, "of_which_the_corrections_eV": {"for_images": 0.003, "to_the_densest_mesh": -0.003}, "r²SCAN": {"shared_neighbours": 2, "change_in_relaxation_volume_Å³": 0.0, "host's_largest_move_Å": 0.37, "W": {"neighbours_Å": "2 Mo at 2.72, 4 Mo at 2.74, 2 Mo at 2.75", "off_its_site_Å": 0.02, "Bader_charge": -0.16}, "C": {"neighbours_Å": "2 Mo at 1.95, 4 Mo at 2.18", "Bader_charge": -1.49}}}, {"distance_Å": 3.94, "binding_energy_eV": {"r²SCAN": -0.032, "PBEsol": -0.032, "RPBE": -0.03}, "of_which_the_corrections_eV": {"for_images": 0.001, "to_the_densest_mesh": -0.003}, "r²SCAN": {"shared_neighbours": 1, "change_in_relaxation_volume_Å³": 0.1, "host's_largest_move_Å": 0.38, "W": {"neighbours_Å": "1 Mo at 2.61, 1 Mo at 2.69, 2 Mo at 2.72, 1 Mo at 2.73, 2 Mo at 2.75, 1 Mo at 2.80", "off_its_site_Å": 0.07, "Bader_charge": -0.18}, "C": {"neighbours_Å": "2 Mo at 1.95, 4 Mo at 2.18", "Bader_charge": -1.49}}}, {"distance_Å": 4.84, "binding_energy_eV": {"r²SCAN": 0.016, "PBEsol": 0.01, "RPBE": 0.013}, "of_which_the_corrections_eV": {"for_images": 0.001, "to_the_densest_mesh": -0.001}, "r²SCAN": {"shared_neighbours": 1, "change_in_relaxation_volume_Å³": 0.0, "host's_largest_move_Å": 0.37, "W": {"neighbours_Å": "4 Mo at 2.69, 4 Mo at 2.79, 1 Mo at 2.89", "off_its_site_Å": 0.11, "Bader_charge": -0.13}, "C": {"neighbours_Å": "2 Mo at 1.95, 4 Mo at 2.18", "Bader_charge": -1.49}}}], "greatest_binding_energy_of_these_eV": {"r²SCAN": 0.016, "PBEsol": 0.01, "RPBE": 0.013}, "the_methods'_agreement": {"the_closest_form": "repels in r²SCAN, PBEsol and RPBE", "each_method's_lowest_form": "is within 0.02 eV of no binding in r²SCAN, PBEsol and RPBE", "methods_that_prefer_another_form_than_r²SCAN's_by_over_0.02_eV": "none"}, "atoms_near_r²SCAN's_lowest_pair_Å": "W 0.00 0.00 0.00; C 0.00 0.00 4.84; Mo 0.00 0.00 2.89; Mo 0.00 0.00 6.79; Mo -1.54 1.54 4.84; Mo -1.54 -1.54 4.84; Mo 1.54 -1.54 4.84; Mo 1.54 1.54 4.84; Mo 1.58 -1.58 -1.50; Mo -1.58 1.58 -1.50; Mo 1.58 1.58 -1.50; Mo -1.58 -1.58 -1.50; Mo 1.61 1.61 1.63; Mo -1.61 -1.61 1.63; Mo -1.61 1.61 1.63; Mo 1.61 -1.61 1.63; Mo 0.00 0.00 -3.07; Mo 3.16 0.00 0.08; Mo 0.00 3.16 0.08; Mo 0.00 -3.16 0.08; Mo -3.16 0.00 0.08", "run_times": ["a reference's energy against its size, by r²SCAN in VASP (1 atoms): 62 s on 32 vCPUs (AMD EPYC).", "a reference's energy against its size, by PBEsol in VASP (1 atoms): 46 s on 32 vCPUs (AMD EPYC).", "a reference's energy against its size, by RPBE in VASP (1 atoms): 48 s on 32 vCPUs (AMD EPYC).", "a relaxation by r²SCAN at the quick settings, in VASP, 11 runs (108 to 109 atoms): 2,053 to 13,450 s each on 32 vCPUs (AMD EPYC, Intel Xeon).", "the strained host, for its stiffness, by r²SCAN in VASP, 6 runs (1 atoms): 311 to 1,766 s each on 32 vCPUs (AMD EPYC).", "tests of the perfect cell for a distortion and a moment, by r²SCAN in VASP (108 atoms): 12,443 s on 32 vCPUs (AMD EPYC).", "a single point by r²SCAN at the final settings, and on a denser mesh with its density held, in VASP, 9 runs (108 to 109 atoms): 4,349 to 16,312 s each on 32 vCPUs (AMD EPYC, Intel Xeon).", "a search with the learned potential PET-MAD, 6 runs: 36 to 102 s each on 8 vCPUs (AMD EPYC).", "a single point by PBEsol at the final settings, in VASP, 8 runs (108 to 109 atoms): 766 to 2,333 s each on 32 vCPUs (AMD EPYC, Intel Xeon).", "a single point by RPBE at the final settings, in VASP, 8 runs (108 to 109 atoms): 818 to 2,674 s each on 32 vCPUs (AMD EPYC, Intel Xeon)."]}